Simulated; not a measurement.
{"material": "amorphous As₂₉Si₂₂Ge₁₉Se₃₀", "nominal_atomic_percent": {"As": 29.0, "Ge": 19.0, "Se": 30.0, "Si": 22.0}, "how_its_cells_were_made": "A learned potential (a NEP) cooled 6 melts of about 99 atoms (starting temperature 1200 K) at 0.7 K/ps, under 0.3 GPa, and another, PET-MAD, annealed them. VASP, in r²SCAN+rVV10 without spin, then relaxed each glass's atoms and volume at 0 K. The melts were cooled under a load, which was chosen to bring six trial glasses near their measured densities. So fast a quench leaves more disorder than a real glass has, and the composition may really crystallise or unmix.", "cell": "Number 6 of 6. One cell's values scatter about the glass's.", "atoms_in_the_cell": {"As": 28, "Ge": 19, "Se": 29, "Si": 22}, "structure": {"method": "A learned potential's quench, last relaxed in r²SCAN+rVV10 by our DFT code.", "cubic_cell_side_angstrom": 13.516, "positions_angstrom": {"As": [[2.58, 5.69, 11.1], [11.83, 3.43, 2.54], [6.46, 10.44, 11.16], [3.58, 5.89, 5.75], [9.67, 11.39, 9.07], [0.06, 3.81, 5.45], [6.9, 8.73, 0.52], [10.15, 2.77, 10.66], [2.13, 12.72, 8.47], [7.7, 6.39, 0.83], [10.17, 13.44, 7.83], [2.14, 7.82, 6.29], [10.1, 9.24, 12.19], [0.35, 6.97, 7.74], [6.46, 12.35, 1.01], [7.6, 0.76, 11.59], [3.55, 2.17, 10.43], [10.03, 3.5, 0.83], [8.22, 8.36, 10.93], [12.21, 0.58, 13.49], [8.37, 6.07, 12.01], [3.23, 4.45, 7.71], [6.65, 1.31, 1.19], [9.57, 11.57, 12.73], [7.46, 6.66, 5.21], [1.61, 0.58, 10.56], [5.34, 7.35, 8.74], [3.71, 2.42, 6.36]], "Ge": [[7.87, 1.99, 9.41], [10.51, 5.33, 3.42], [2.8, 13.46, 2.21], [8.83, 3.79, 4.57], [11.61, 9.55, 10.02], [0.9, 0.63, 3.59], [8.37, 9.82, 7.68], [4.85, 12.08, 12.56], [11.62, 9.66, 5.22], [3.84, 6.14, 0.77], [10.86, 4.75, 9.24], [1.26, 6.7, 0.92], [13.17, 8.41, 13.2], [13.31, 1.45, 9.17], [0.21, 4.5, 1.27], [9.25, 1.08, 1.38], [6.17, 9.63, 8.82], [5.26, 0.42, 10.92], [1.76, 5.14, 4.21]], "Se": [[13.23, 3.87, 9.24], [13.09, 11.29, 11.12], [0.97, 7.23, 3.26], [6.2, 3.81, 9.7], [5.16, 4.2, 13.43], [9.26, 4.23, 7.13], [8.13, 10.59, 5.46], [2.97, 1.31, 0.14], [9.19, 1.33, 4.02], [9.78, 7.89, 8.15], [5.78, 13.49, 8.56], [13.37, 10.72, 1.69], [4.74, 8.05, 12.92], [5.75, 13.27, 4.64], [11.44, 6.53, 5.28], [2.14, 9.36, 9.76], [6.5, 3.58, 4.16], [11.6, 6.61, 0.46], [2.29, 3.64, 2.44], [1.7, 12.01, 4.8], [4.91, 6.66, 2.91], [11.54, 12.36, 4.52], [2.9, 10.75, 12.85], [12.79, 10.47, 7.37], [12.77, 7.22, 10.98], [13.51, 3.79, 12.5], [9.66, 9.08, 2.71], [4.6, 10.46, 7.21], [4.17, 10.14, 3.17]], "Si": [[1.5, 1.9, 5.57], [1.59, 11.97, 0.79], [11.43, 12.71, 11.72], [1.02, 0.25, 12.92], [1.31, 7.24, 9.94], [0.9, 4.71, 7.42], [7.82, 8.67, 4.16], [13.4, 10.89, 4.03], [9.82, 7.0, 1.79], [6.88, 1.4, 3.53], [8.2, 12.06, 10.89], [0.53, 0.43, 7.15], [6.19, 5.11, 11.58], [3.72, 1.02, 8.28], [11.51, 2.7, 12.69], [11.14, 0.73, 9.9], [5.91, 8.71, 2.7], [3.48, 8.65, 8.04], [4.64, 6.68, 10.9], [4.84, 12.29, 2.73], [12.18, 12.56, 6.75], [9.4, 6.45, 6.39]]}}, "density": {"method": "The volume that VASP's r²SCAN+rVV10 gave after the learned potential's quench.", "known_error": "It was about 4% under the measured density in 32 chalcogenide glasses and films.", "g_per_cm3": 4.29}, "thermal_conductivity": {"method": "Calculated by the harmonic theory of Allen and Feldman, in r²SCAN+rVV10 without spin, by our plane-wave PAW DFT code. That relaxed the cell's atoms again at its volume, to 0.003 eV/Å, and found its force constants by perturbation theory, at 300 eV and Γ. They were interpolated to 4×4×4 wavevectors. The long-ranged forces of the Born charges are left out in this cell, where the filled and empty levels at that k-point, which may be a defect's, lie within 0.5 eV, and the levels there are smeared by 0.05 eV. A mode's diffusivity sums its couplings to the others by the heat flux, and we gave that sum's delta function a Gaussian's standard deviation of 0.53 meV, which is four spacings of the lower half of the modes. The modes have Bose–Einstein statistics, and the structure is frozen at every temperature. Anharmonicity, the long free paths of sound waves, any electrons' heat and a film's interfaces are left out.", "known_error": "It usually reads low, and it failed its check on changes. For about 35 chalcogenide glasses and films at room temperature, it gave a median of about 0.75 of the measured value, and 0.6 to 1.15 for eight in ten. Most bulk selenides read about 0.7, as did Ge₂Sb₂Te₅, the best-measured film, while one laboratory's films and two Te-rich glasses mostly read high. It followed the changes among bulk Ge–Ga–Se glasses, but among like tellurides it did worse than assuming none. Other temperatures are unchecked, and many such glasses soften or crystallise below 600 K.", "at_300_k_w_per_m_k": 0.204, "along_x_y_and_z_at_300_k_w_per_m_k": [0.21, 0.187, 0.214], "by_temperature_w_per_m_k": {"100 K": 0.178, "150 K": 0.192, "200 K": 0.199, "250 K": 0.202, "300 K": 0.204, "400 K": 0.206, "500 K": 0.207, "600 K": 0.207}}, "run_times": ["r²SCAN+rVV10 relaxation, perturbation theory and Allen–Feldman sums in our DFT code (98 atoms): 606 s on 16 vCPUs (AMD EPYC)."]}